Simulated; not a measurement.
{"formula": "V2FeCoIr2Al2", "space_group": "P-4m2", "property": "magnetic moments under pressure", "method": {"name": "r²SCAN, from cells of slightly less and more volume with the shape and atoms relaxed, at 0 K", "program": "dft", "known_error": "In our tests of r²SCAN on three strongly magnetic metals, the net moment's fall with pressure was within 12% of the measured one in two of them, but three times too small in YFe₂, and in 29 crystals whose d ln m/d ln V was 1 or more, another meta-GGA found no magnetic order in half, and typically differed by a factor of two in the rest."}, "notes": ["The values leave out spin–orbit coupling.", "The remaining notes are on the crystal's structure and ground state.", "r²SCAN puts the magnetic metals Cr, Fe and Co too low in energy beside many of their compounds, so one that has been made can seem unstable, most of all where that element is among its competing phases.", "r²SCAN can give a metal moments that are too large, or that the real one lacks, and can choose the wrong order."], "caution": "The crystal's structure or ground state is in some doubt; see the notes after the results.", "structure": {"cell": {"a": 4.189, "c": 5.932}, "sites": [["V", "2g", 0, 0.5, 0.2444], ["Fe", "1a", 0, 0, 0], ["Co", "1c", 0.5, 0.5, 0.5], ["Ir", "1b", 0.5, 0.5, 0], ["Ir", "1d", 0, 0, 0.5], ["Al", "2g", 0, 0.5, 0.7449]], "relaxed_in": "r²SCAN", "starting_structure": "a calculated one from the Open Quantum Materials Database"}, "values": {"log_moment_slope_with_log_volume": 1.44, "hydrostatic_bulk_modulus_GPa": 213}, "ground_state": {"method": "r²SCAN", "program": "dft", "energy_above_hull_meV_per_atom": 43, "magnetic_order": "ferrimagnetic", "kind_of_order_is_decided_in_this_method": false}, "notes_on_the_results": {"notes": ["With 2% less and more volume (steps of 0.02 in ln V), and the shape and atoms relaxed, in the same magnetic order, the pressure changes by +4.43 and −4.07 GPa, which is a bulk modulus of 213 GPa. Each 1% of volume changes a by 0.32% and c by 0.37%.", "The integral of the spin density's size, which is 0.72 μB per atom, changes by −2.95% when squeezed and by +2.82% when stretched, so d ln m/d ln V is 1.44. The net moment changes by +0.085 and −0.078 μB per formula unit.", "The remaining notes are on the crystal's structure and ground state.", "The magnetic order is undecided, since the lowest states are too close to rank with confidence."]}, "run_times": {"this_property": ["r²SCAN relaxation in a fixed cell, 5 runs (8 atoms, 864 k-points, spin-polarised): from 12 s (2 steps) to 44 s (4 steps) on 16 vCPUs, summing to 2.4 min."]}}